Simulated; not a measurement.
{"formula": "Li2ZrO3", "space_group": "C2/c", "property": "relaxed structure and ground state", "method": {"name": "revPBE+D3", "program": "dft", "in_general": "The crystal is relaxed with density functional theory in a plane-wave PAW code, using revPBE+D3, with spin. That is revPBE, a GGA functional, with the D3(BJ) correction for dispersion forces. DFT starts from a learned potential's guess (PET-MAD or PET-OMat) where that lies near the starting structure, and from the starting structure too where the guess goes far. A few collinear magnetic orders are tried wherever a moment survives, and the relaxation keeps the starting symmetry unless such an order lowers it. All this is at 0 K, for perfectly ordered crystals, without zero-point energy, spin–orbit coupling or a Hubbard U."}, "structure": {"cell": {"a": 5.252, "b": 9.015, "c": 5.321, "beta": 110.69}, "sites": [["Li", "4e", 0, 0.2441, 0.25], ["Li", "4e", 0, 0.924, 0.25], ["Zr", "4e", 0, 0.5918, 0.25], ["O", "4c", 0.25, 0.25, 0], ["O", "8f", 0.2359, 0.4229, 0.5062]], "relaxed_in": "revPBE+D3", "starting_structure": "a calculated one from the Materials Project", "before_relaxation": {"space_group": "C2/c", "cell": {"a": 5.349, "b": 9.029, "c": 5.385, "beta": 111.78}, "sites": [["Li", "4e", 0, 0.2403, 0.25], ["Li", "4e", 0, 0.9242, 0.25], ["Zr", "4e", 0, 0.5913, 0.25], ["O", "4c", 0.25, 0.25, 0], ["O", "8f", 0.2321, 0.4241, 0.5117]]}}, "values": {"volume_Å3_per_atom": 9.82, "density_g_per_cm3": 4.31, "formation_energy_eV_per_atom": -2.787, "band_gap_eV": 3.91, "least_direct_gap_eV": 3.95, "magnetic_order": "none"}, "notes_on_the_results": {"notes": ["Relaxed Li₂ZrO₃: space group C2/c, 12 atoms in the primitive cell, 9.82 Å³ per atom, 4.31 g/cm³", "Neighbours: Li1 has 6 O (2 at 2.15, 2 at 2.18 and 2 at 2.19 Å) [LiO₆ octahedron, angles 85 to 93°]. Li2 has 6 O (2 at 2.06, 2 at 2.17 and 2 at 2.26 Å) [LiO₆ octahedron, angles 88 to 96°]. Zr has 6 O (2 at 2.07, 2 at 2.09 and 2 at 2.13 Å) [ZrO₆ octahedron, angles 84 to 94°]. O1 has 2 Zr at 2.07 Å and 4 Li (2 at 2.17 and 2 at 2.18 Å). O2 has 4 Li at 2.06 to 2.26 Å and 2 Zr at 2.09 and 2.13 Å. The shortest Li–Li distance is 2.89 Å, Li–Zr 2.96 Å and Zr–Zr 3.13 Å.", "Formation energy: −2.787 eV per atom, from bcc Li (space group Im-3m), hcp Zr (space group P6_3/mmc) and O₂ molecules.", "Magnetism: no moments survive from a start with parallel spins.", "Band gap (revPBE+D3): 3.91 eV, indirect, from Γ to the zone-boundary point k = (0, 1, 0). The least direct gap is 3.95 eV, at the zone-boundary point k = (0, 1, 0). Here k is in the reciprocal axes of the conventional cell."]}, "run_times": {"this_calculation": ["revPBE+D3 single point, 2 runs (12 atoms): 5 s (84 k-points, spin-polarised) and 6 s (288 k-points) on 4 vCPUs (AMD EPYC).", "revPBE+D3 relaxation (12 atoms, 84 k-points, 7 steps): 6 s on 4 vCPUs (AMD EPYC).", "revPBE+D3 single point with band energies, 2 runs (12 atoms, 84 k-points): 3 s (bands at 10 k-points) and 6 s (bands at 150 k-points) on 4 vCPUs (AMD EPYC).", "s-dftd3, D3 dispersion energies at several volumes (12 atoms): 1 s on 4 vCPUs (AMD EPYC).", "Together these used 1.8 vCPU-minutes."]}}